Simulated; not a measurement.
{"formula": "Sr4NF5", "space_group": "Immm", "property": "electric field gradients and quadrupole couplings", "method": {"name": "r²SCAN", "program": "dft", "known_error": "In our tests on 74 crystals, 83 quadrupole couplings of various elements lay typically 10% from the measured ones, and within 25% four times in five, though small ones can be far off."}, "notes": ["The gradients are for atoms at rest. Vzz is the tensor's principal value of largest size. A coupling is the size of eQVzz/h, for the isotope's tabulated quadrupole moment Q (Stone, IAEA, INDC(NDS)-0833, 2021). A site's number counts its element's sites in the structure's order.", "The remaining notes are on the crystal's structure and ground state.", "The gap of a halide in r²SCAN is typically 25 to 35% too narrow, by our tests."], "caution": "Some of these results are doubtful; see the notes after them.", "structure": {"cell": {"a": 3.83, "b": 6.911, "c": 13.819}, "sites": [["Sr", "4g", 0, 0.2524, 0], ["Sr", "4i", 0, 0, 0.3065], ["N", "2c", 0.5, 0.5, 0], ["F", "2b", 0, 0.5, 0.5], ["F", "8l", 0, 0.2699, 0.1772]], "relaxed_in": "r²SCAN", "starting_structure": "a calculated one from the Alexandria database"}, "values": {"sites": {"Sr1": {"Vzz_1e21_V_per_m2": -7.05, "asymmetry": 0.22, "isotope": "87Sr", "quadrupole_coupling_size_MHz": 52.0, "highest_NQR_line_MHz": 8.63}, "Sr2": {"Vzz_1e21_V_per_m2": 1.54, "asymmetry": 0.81, "isotope": "87Sr", "quadrupole_coupling_size_MHz": 11.3, "highest_NQR_line_MHz": 1.78}, "N": {"Vzz_1e21_V_per_m2": 1.66, "asymmetry": 0.32, "Vzz_axis": "along c (towards a neighbouring Sr)", "isotope": "14N", "quadrupole_coupling_size_MHz": 0.821, "highest_NQR_line_MHz": 0.681}, "F1": {"Vzz_1e21_V_per_m2": 1.48, "asymmetry": 0.8}, "F2": {"Vzz_1e21_V_per_m2": 1.43, "asymmetry": 0.23}}}, "ground_state": {"method": "r²SCAN", "program": "dft", "energy_above_hull_meV_per_atom": 54, "magnetic_order": "none"}, "notes_on_the_results": {"notes": ["By Löwdin's projections, N's p orbital along the axis of Vzz holds 1.39 electrons, and the two across it 1.44 each on average. These counts move charge from anions to cations, so they compare only between sites with like neighbours, and to about 0.03 electron. In our tests an imbalance of under 0.2 electron followed the gradient poorly.", "Where the asymmetry is near 1, Vzz's sign and axis say little."]}, "run_times": {"this_property": ["r²SCAN single point with electric field gradients (10 atoms, 240 k-points): 11 s on 4 vCPUs (AMD EPYC).", "r²SCAN single point (10 atoms, 240 k-points): 12 s on 4 vCPUs (AMD EPYC).", "Together these used 92 vCPU-seconds."]}}